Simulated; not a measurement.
{"formula": "Gd3Pt4", "space_group": "R-3", "property": "Mössbauer parameters", "of": {"nucleus": "155Gd"}, "method": {"name": "r²SCAN", "program": "dft", "known_error": "In our tests its isomer shifts missed 17 measured ones by 0.02 mm/s on average, of a range of 0.7."}, "notes": ["The parameters are for atoms at rest. Velocities are for the γ ray of 86.5 keV. The coupling is eQVzz, for the ground level's tabulated quadrupole moment Q of +1270 mb (Stone, IAEA, INDC(NDS)-0833, 2021).", "The isomer shift is against a source in SmPd₃, from the density at the nucleus by a straight line that is fitted to the measured shifts of 17 sites. Thirteen of those sites are in closely related silicides, and none is in an oxide. In our tests on three metals, Vzz was 0.4 to 1.6 times the measured one.", "Spin–orbit coupling is left out, which can move the gradients at and beside Gd and Pt. In our tests it moved some heavy elements' by next to nothing, and Bi's in Bi₂Se₃ by over half.", "The gradients are those of the magnetic state, whose order, uneven filling of the orbitals or slight distortion can give a site a gradient or an asymmetry that the structure's symmetry forbids.", "The remaining notes are on the crystal's structure and ground state.", "r²SCAN can choose the wrong magnetic order in a metal."], "caution": "The crystal's structure or ground state is in some doubt; see the notes after the results.", "structure": {"cell": {"a": 13.338, "c": 5.723}, "sites": [["Gd", "18f", 0.0424, 0.2094, 0.239], ["Pt", "3a", 0, 0, 0], ["Pt", "3b", 0, 0, 0.5], ["Pt", "18f", 0.0548, 0.2747, 0.7212]], "relaxed_in": "r²SCAN", "starting_structure": "a calculated one from the Open Quantum Materials Database"}, "values": {"sites": {"Gd": {"isomer_shift_mm_per_s": 0.23, "quadrupole_coupling_mm_per_s": -2.56, "Vzz_1e21_V_per_m2": -5.81, "asymmetry": 0.54, "Vzz_axis": "at 18° to its shortest bond (to Pt)"}}}, "ground_state": {"method": "r²SCAN", "program": "dft", "energy_above_hull_meV_per_atom": 6, "magnetic_order": "ferromagnetic", "kind_of_order_is_decided_in_this_method": false}, "notes_on_the_results": {"notes": ["No hyperfine field is given, since in our tests at Eu and Gd its contact part was 3 to 8 times the whole measured field.", "The remaining notes are on the crystal's structure and ground state.", "The magnetic order is undecided, since the lowest states are too close to rank with confidence."]}, "run_times": {"this_property": ["r²SCAN single point with electric field gradients, 2 runs (14 atoms, spin-polarised): 79 s (320 k-points) and 2.9 min (864 k-points) on 16 vCPUs (AMD EPYC)."]}}